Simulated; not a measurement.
{"formula": "Ga2O3", "space_group": "C2/m", "property": "point defect", "of": {"defect": "Mg on Ga's site", "site": ["Ga", "4i", 0.3413, 0, 0.1855]}, "method": {"name": "HSE06 supercell at one k-point, with the atoms relaxed from where r²SCAN left them after a search in PBEsol, and corrected for its size, with r²SCAN's changes of energy in a larger supercell of 160 atoms", "program": "VASP 6.6.1, with our DFT code for the band gap and the permittivities, and pydefect 0.10.1 for the correction", "known_error": "Only two deep acceptors' levels were checked, which were 0.06 and 0.13 eV deeper than measured; it binds localised holes less deeply than our study in r²SCAN, by up to 2 eV in the widest gaps; those tests had no larger supercell and no relaxation in the hybrid."}, "notes": ["This Mg has no valence electron left to give once the defect's charge is −1, so at +1 the further holes are on the host's atoms, some of which may have formed a new bond. Only the nearest neighbours are listed, so longer bonds may be left out. An element's sites are numbered in the order in which the structure lists them.", "The remaining notes are on the crystal's structure and ground state.", "The gap in r²SCAN is typically 20 to 30% too narrow, by our tests."], "caution": "Some of these results are doubtful; see the notes after them.", "values": {"host_band_gap_eV": 4.21, "stable_charges": [1, 0, -1], "further_charges_may_be_stable": true, "transition_levels": [{"charges": "+1/0", "above_valence_band_eV": 0.4, "below_conduction_band_eV": 3.81}, {"charges": "0/-1", "above_valence_band_eV": 0.81, "below_conduction_band_eV": 3.4}], "capture_of_a_carrier": {"charge_before": 0, "captures": "electron", "zero_phonon_line_eV": 3.4, "relaxation_energy_eV": 1.26, "mean_phonon_energy_meV": 53, "huang_rhys_factor": 23.7, "classical_barrier_to_nonradiative_capture_eV": 0.9, "emission_peak_if_radiative_eV": 2.13, "emission_width_at_300_K_eV": 0.69}}, "measured": ["Measured on Ga2O3 (β, C2/m): defect level above the valence band 1.1 eV (single crystal, for Mg, acceptor (0/-), level assumed equal to activation energy, resistivity activation energy).", "Measured on Ga2O3 (β, C2/m): defect level above the valence band 1.05 eV (for Mg, acceptor, peak specific to Mg doping, approximate, PICTS)."], "structure": {"cell": {"a": 12.255, "b": 3.039, "c": 5.808, "beta": 103.81}, "sites": [["Ga", "4i", 0.0905, 0, 0.2948], ["Ga", "4i", 0.3413, 0, 0.1855], ["O", "4i", 0.1642, 0, 0.6092], ["O", "4i", 0.1733, 0, 0.0635], ["O", "4i", 0.4963, 0, 0.7562]], "relaxed_in": "r²SCAN", "starting_structure": "a measured one from the Crystallography Open Database"}, "ground_state": {"method": "r²SCAN", "program": "our DFT code", "energy_above_hull_meV_per_atom": 0, "magnetic_order": "none"}, "notes_on_the_results": {"notes": ["Charges from +1 to −1 were calculated, in a supercell of 80 atoms whose images lie 9.5 Å apart. There, at one mean-value k-point, away from Γ, VASP relaxed 34 defect structures with PBEsol, and then, with r²SCAN, the best at each charge that the defect held. A relaxation stops, often at its first step in the second functional, once it is predicted to gain under 4 meV more in the first or 8 meV in the second, and that gain is counted. One that runs out of steps may have up to 50 meV left. The size correction (after Kumagai and Oba) uses a static permittivity of 10.0 to 12.4 by axis. Each of two sites of Ga had its own search through the charges. The numbers here are for the site Ga2, on which the defect costs least in r²SCAN, to within 0.05 eV, at a charge of 0.", "VASP then relaxed the perfect cell and four of the defect's structures in HSE06, on the same lattice. The perfect cell's atoms moved by up to 0.01 Å, which gained 0.03 eV, and the defect's structures were given the same moves beforehand. The valence-band top is the perfect cell's highest level, moved by r²SCAN's step from its k-point to the true top. The gap of 4.21 eV is HSE06's by our DFT code on r²SCAN's structure, plus the 0.03 eV by which relaxing widened it at the cell's k-point.", "With r²SCAN, VASP also relaxed the states that are stable or nearly so in a larger supercell, of 160 atoms whose images lie 12.2 Å apart, and corrected them likewise. That changed their energies by +0.10 eV at +1, 0.00 eV at 0 and −0.01 eV at −1. HSE06 wasn't run in that cell, and its energies at those charges are given the same changes.", "As the Fermi level rises through the gap, the defect's charge goes from +1 to 0, then −1. (+1/0) lies 0.40 eV above the valence-band top and 3.81 eV below the conduction-band bottom. (0/−1) lies 0.81 eV above the valence-band top and 3.40 eV below the conduction-band bottom.", "Counting from the valence-band top, the study from r²SCAN's energies, in HSE06's gap of 4.18 eV on r²SCAN's structure, has (0/−1) at 1.28 eV. That study's energy at a charge of 0 isn't plain r²SCAN's, whose self-interaction tends to spread a carrier. The trapped hole's energy is taken from its orbital, as calculated in the same structure without that carrier.", "At a charge of −1, it has 6 O at 1.99 to 2.14 Å, where Ga had 6 O at 1.94 to 2.08 Å. At a charge of 0, with one unpaired electron and 80% of the atoms' spin on one O, it has 6 O at 1.98 to 2.13 Å, where Ga had 6 O at 1.94 to 2.08 Å. At a charge of +1, it has 6 O at 1.96 to 2.10 Å, where Ga had 6 O at 1.94 to 2.08 Å, and lies 0.3 Å off the site, and 2 O atoms have moved 0.9 Å off their sites.", "The defect's own relaxation in HSE06 gained 0.05 eV at +1, 0.03 eV at 0 and 0.01 eV at −1. With self-interaction taken out, the study in r²SCAN traps a hole 1.28 eV from the valence-band top, at a charge of 0. Methods can differ by half an eV or more on such a carrier, even on one structure.", "At a charge of 0 the defect can capture an electron from the conduction-band bottom, which frees 3.40 eV. The atoms then move, by 2.5 amu^½ Å in mass-weighted distance, and give 1.26 eV to phonons, so the emission peaks at 2.13 eV. Of that relaxation, 0.36 eV is the correction for the cell's size, mostly for the ions' polarisation beyond it. The motion and its forces are only those within the cell. By the forces that set off that motion, the phonons' mean energy is 53 meV, and so the Huang–Rhys factor is 24. That makes the band 0.61 eV wide at half its height in the cold, and 0.69 eV at 300 K. The two states' parabolas cross 0.90 eV up, which is the classical barrier to capture without light. Any error in HSE06's gap passes into these energies. Stiff modes rule the phonons' mean energy, so the Huang–Rhys factor is a lower bound. In our one test, HSE06 put the emission of C in GaN 0.6 eV too low.", "The levels on the other site are only for information, and are from r²SCAN's energies in the first supercell, counted from HSE06's valence-band top. On Ga1 it costs 0.49 eV more in mid-gap, and has (0/−1) at 1.46 eV.", "No starting structure put a second hole into the first one's distortion, so a state with two may lie lower than any here, which would deepen its level or add one.", "In the study in r²SCAN, the last hole at a charge of +1 is bound hardly more deeply, if at all, than one that traps itself in the perfect crystal, which gains 0.67 eV with its self-interaction avoided. So it may belong or pass to the host, and that charge may not be stable. HSE06 often makes so wide a gap too narrow, by a few tenths of an eV or, in the widest, by over 2 eV, so levels may lie further from one edge or both than is given, and one just inside the true gap may be missed."]}, "run_times": {"this_property": ["Our DFT code, r²SCAN single point (10 atoms, 96 k-points): 14 s on 4 vCPUs (Intel Xeon).", "Our DFT code, HSE06 single point with band energies (10 atoms, 72 k-points, bands at 5 k-points): 32 s on 16 vCPUs (Intel Xeon).", "Our DFT code, r²SCAN single point with band energies (10 atoms, 200 k-points, bands at 4 k-points): 5 s on 4 vCPUs (Intel Xeon).", "Our DFT code, r²SCAN DFPT Γ-point phonons, permittivity and Born charges with their ground state (10 atoms, 96 k-points, further k-points of its own for the field's response): 20 s on 16 vCPUs (Intel Xeon).", "pydefect, finite-size charge corrections, 55 runs: 2 to 5 s each on 4 vCPUs (AMD EPYC), summing to 2.2 min.", "Its runs, timed or not, include those on the perfect crystal, and the semilocal search for the defect's structures."]}}